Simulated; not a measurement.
{"formula": "Mg5CuAu4", "space_group": "P4/mmm", "property": "optical response and colour of a metal", "method": {"name": "r²SCAN", "program": "dft", "known_error": "In our tests on 21 metals, its reflectance near 633 nm missed the measured one by 4 percentage points in the median, but by 19 to 28 in copper, TiN and AuAl₂, and in an earlier test by 38 in VN."}, "notes": ["The spectrum is that of independent particles, without local fields or spin–orbit coupling. The free electrons' damping isn't calculated, but taken as 0.1 eV. The transitions between bands are smeared by 0.1 eV, and their lifetimes, which would smooth peaks and dips, are left out.", "A reflectance is a flat surface's at normal incidence, and the colour is that of its mirror reflection in daylight. They and ε are means over polarisations. The film is free-standing and has that mean ε, and the sunlight is AM1.5G. The sphere is far smaller than the wavelength, and a value for a range is a mean over photon energy.", "r²SCAN puts the filled d bands of Au too high, so any transitions from them begin too low, in a true metal by some tenths of an eV.", "The lowest plasmon is taken as the first energy at which ε₁ rises through zero with an ε₂ under 2, or under 5 if that zero is sharp. The strongest peak of energy loss can lie far higher."], "values": {"unscreened_plasma_energy_of_free_electrons_eV": 8.29, "least_unscreened_plasma_energy_over_polarisations_eV": 8.17, "polarisation_of_plasmon_and_onset": "none, as they are those of the mean ε", "lowest_plasmon_eV": 7.85, "interband_onset_eV": null, "reflectance_percent": {"450 nm": 87, "550 nm": 87, "633 nm": 86, "650 nm": 86}, "permittivity_at_633_nm": {"ε1": -30, "ε2": 14}, "interband_ε2": {"0.5 eV": 34, "0.75 eV": 20, "1 eV": 21, "1.25 eV": 27, "1.5 eV": 32, "2 eV": 12, "3 eV": 3.0, "5 eV": 2.7}, "plasmonic_quality_−ε1/ε2_at_633_nm": 2.2, "colour_CIELAB": {"L*": 95, "a*": -1, "b*": 0, "C*": 1}, "sunlight_absorbed_by_an_opaque_piece_percent": 14, "daylight_through_a_10_nm_film_percent": 24, "width_of_hyperbolic_range_eV": 0.0, "absorption_of_a_small_sphere_in_water_um2_per_um3": {"400 to 700 nm": 8.1, "700 to 1350 nm": 2.2}, "mean_interband_ε2_from_800_to_2500_nm": 25}, "structure": {"cell": {"a": 3.254, "c": 16.107}, "sites": [["Mg", "1a", 0, 0, 0], ["Mg", "2g", 0, 0, 0.2046], ["Mg", "2g", 0, 0, 0.4066], ["Cu", "1d", 0.5, 0.5, 0.5], ["Au", "2h", 0.5, 0.5, 0.1027], ["Au", "2h", 0.5, 0.5, 0.3078]], "relaxed_in": "r²SCAN", "starting_structure": "a calculated one from the Alexandria database"}, "ground_state": {"method": "r²SCAN", "program": "dft", "energy_above_hull_meV_per_atom": 25, "magnetic_order": "none"}, "notes_on_the_results": {"notes": ["The free electrons' plasma energy is 8.29 eV (8.3 across c and 8.2 along c). With the transitions between bands, the lowest plasmon lies at 7.85 eV, where the mean ε₁ rises through zero and ε₂, with the free electrons' part, is 1.9. By axis, the lowest plasmons are: 7.84 eV across c and 7.89 eV along c.", "Up to 8 eV, the mean ε₂ of the transitions between bands has local peaks of 32 at 1.5 eV and 3.7 at 5.5 eV. It is already over 1 at 0.3 eV, the lowest energy that is looked at, so no onset is given. A clear window, in which it stays under 1 just above the plasmon, is looked for only where the plasmon lies under 5 eV.", "Between 0.5 and 5 eV, a small sphere of it in water absorbs with its most prominent peak at 4.13 eV, where its cross-section for each volume is 222 μm² per μm³ and ε is −3.5 + 2.0i for the polarisation that absorbs most. The sphere's plasmon needs ε₁ near −3.5 and a small ε₂.", "From 7.84 eV to 7.89 eV, ε₁ is negative for one polarisation and positive for another. But to count as hyperbolic it has to be larger in size than ε₂ in both, and no such range is 0.05 eV wide. Within that stretch it comes nearest at 7.86 eV, where ε is 0.01 + 1.9i across c and −0.01 + 2.0i along c."]}, "run_times": {"this_property": ["r²SCAN single point with independent-particle optics (10 atoms, 507 k-points, 126 bands, k·p interpolation between the k-points): 2.1 min on 4 vCPUs (AMD EPYC)."]}}